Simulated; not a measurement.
{"formula": "BaNi2Ga", "space_group": "R-3m", "property": "electron–phonon coupling and superconductivity", "method": {"name": "Harmonic phonons and their coupling to the electrons by linear response in r²SCAN, without spin–orbit coupling, and then the isotropic Eliashberg equations, with an assumed μ* of 0.13, the conventional value (arXiv:cond-mat/9604124), which we take at the phonons' root mean square energy", "program": "dft", "known_error": "In our tests on 39 superconductors it gave 0.3 to 5.5 times the measured transition temperature, and typically 1.3 times, on 20 its λ was typically 1.5 times the value inferred from experiment, and a few metals that hardly superconduct, or don't, got transitions of up to 12 K."}, "notes": ["The mesh of phonons stands for a supercell 11 Å wide. The electrons' smearing of 0.4 eV, with which the phonons were calculated, can hide a weak charge-density wave. For the sums over the Fermi surface, the phonons and their coupling were interpolated onto a much denser mesh.", "With an eighth of the points on the mesh for the Fermi surface, λ comes out within 1%. The full mesh's density of states is within 3% of the converged one. The phonons' own mesh wasn't refined. At q = (0, 0, 1.5) and q = (0.5, 0, 0.5) in the reciprocal axes of the cell that is given, where a distortion would double the primitive cell, the phonons are merely interpolated, so an instability there could be missed.", "A transition temperature of zero means that none was found down to 0.1 K."], "caution": "Some of these results are doubtful; see the notes after them.", "values": {"electron_phonon_coupling_lambda": 0.26, "lambda_by_the_element_that_moves": {"Ba": 0.07, "Ni": 0.12, "Ga": 0.06}, "three_lowest_branches_share_of_lambda_percent": 31, "most_strongly_coupled_share_of_the_zone_that_gives_half_of_lambda_percent": 37, "superconducting_temperature_K": 0.0, "superconducting_temperature_at_other_mu_star_K": {"0.10": 0, "0.16": 0}, "superconducting_temperature_anisotropic_K": 0.0, "sommerfeld_coefficient_with_phonon_enhancement_mJ_per_K2_per_mol_of_formula_units": 5.0, "states_of_both_spins_at_fermi_level_per_eV_per_atom": 0.42, "plasma_energy_eV": 3.7, "root_mean_square_fermi_speed_1e6_m_per_s": 0.51, "coupling_weighted_logarithmic_mean_phonon_energy_meV": 12, "coupling_weighted_root_mean_square_phonon_energy_meV": 15, "lambda_times_mean_square_phonon_energy_meV2": 59, "phonon_energy_below_which_half_of_lambda_lies_meV": 13, "highest_phonon_energy_meV": 34}, "structure": {"cell": {"a": 4.184, "c": 16.451}, "sites": [["Ba", "3a", 0, 0, 0], ["Ni", "6c", 0, 0, 0.1828], ["Ga", "3b", 0, 0, 0.5]], "relaxed_in": "r²SCAN", "starting_structure": "a calculated one from the Open Quantum Materials Database"}, "ground_state": {"method": "r²SCAN", "program": "dft", "energy_above_hull_meV_per_atom": 0, "magnetic_order": "none"}, "notes_on_the_results": {"notes": ["The density of states is averaged over much less than 0.1 eV, and a mean over that range differs from it."]}, "run_times": {"this_property": ["r²SCAN single point (4 atoms, 128 k-points): 4 s on 4 vCPUs (AMD EPYC).", "r²SCAN relaxation (4 atoms, 500 k-points, 4 steps): 8 s on 4 vCPUs (AMD EPYC).", "r²SCAN relaxation (4 atoms, 2,560 k-points, 4 steps): 14 s on 16 vCPUs (Intel Xeon).", "r²SCAN DFPT electron–phonon coupling with its ground state, Boltzmann resistivity and Eliashberg equations (4 atoms, 432 k-points, 16-point q-mesh, 8,192-point fine k- and q-mesh): 22 min on 16 vCPUs (Intel Xeon).", "Together these used 6.0 vCPU-hours."]}}